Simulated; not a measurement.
{"formula": "V4CrNi", "space_group": "P4/mmm", "property": "electric field gradients and quadrupole couplings", "method": {"name": "r²SCAN", "program": "our DFT code", "known_error": "In our tests on 74 crystals, none a known magnet or with a U, 83 quadrupole couplings lay typically 10% from the measured ones, but small ones can be far off, and in four salts with nearly degenerate d orbitals Fe's Mössbauer splittings were mostly 1.6 to 3 times too large."}, "notes": ["The gradients are for atoms at rest. Vzz is the tensor's principal value of largest size. A coupling is the size of eQVzz/h, for the isotope's tabulated quadrupole moment Q (Stone, IAEA, INDC(NDS)-0833, 2021). A site's number counts its element's sites in the structure's order.", "The gradient at Ni is less sure than the known error says. In our repeats of gradients over 0.3 × 10²¹ V/m² that passed our other checks, our DFT code's and VASP's sizes differed by over a quarter at 17 of 48 sites of Ni and 12 of 44 of Ir, against 4% of all others.", "The gradients are those of the magnetic state, whose order, uneven filling of the orbitals or slight distortion can give a site a gradient or an asymmetry that the structure's symmetry forbids. Where it makes a site's atoms differ, the largest is given. An NQR line leaves out the hyperfine field of that order, which would split it.", "The remaining notes are on the crystal's structure and ground state.", "r²SCAN puts the magnetic metals Cr, Fe and Co too low in energy beside many of their compounds, so one that has been made can seem unstable, most of all where that element is among its competing phases.", "r²SCAN can give a metal moments that are too large, or that the real one lacks, and can choose the wrong order."], "caution": "Some of these results are doubtful; see the notes after them.", "values": {"sites": {"V1": {"Vzz_1e21_V_per_m2": 1.82, "asymmetry": 0.05, "Vzz_axis": "along c", "isotope": "51V", "quadrupole_coupling_size_MHz": 2.29, "highest_NQR_line_MHz": 0.49}, "V2": {"Vzz_1e21_V_per_m2": 1.06, "asymmetry": 0.13, "Vzz_axis": "along c", "isotope": "51V", "quadrupole_coupling_size_MHz": 1.33, "highest_NQR_line_MHz": 0.285}, "Cr": {"Vzz_1e21_V_per_m2": 0.08, "asymmetry": 0.79, "isotope": "53Cr", "quadrupole_coupling_size_MHz": 0.303, "highest_NQR_line_MHz": 0.166}, "Ni": {"Vzz_1e21_V_per_m2": -0.56, "asymmetry": 0.35, "isotope": "61Ni", "quadrupole_coupling_size_MHz": 2.19, "highest_NQR_line_MHz": 1.12}}}, "structure": {"cell": {"a": 2.938, "c": 8.737}, "sites": [["V", "2g", 0, 0, 0.335], ["V", "2h", 0.5, 0.5, 0.1625], ["Cr", "1a", 0, 0, 0], ["Ni", "1d", 0.5, 0.5, 0.5]], "relaxed_in": "r²SCAN", "starting_structure": "a calculated one from the Alexandria database"}, "ground_state": {"method": "r²SCAN", "program": "our DFT code", "energy_above_hull_meV_per_atom": 84, "magnetic_order": "antiferromagnetic"}, "notes_on_the_results": {"notes": ["By Löwdin's projections, V1's d orbitals hold 3.97 electrons, and dxy + dx²−y² − (dxz + dyz)/2 − dz² is +0.03, with z along the axis of Vzz; V2's d orbitals hold 3.99 electrons, and dxy + dx²−y² − (dxz + dyz)/2 − dz² is +0.01, with z along the axis of Vzz. These counts move charge from anions to cations, so they compare only between sites with like neighbours, and to about 0.03 electron. A positive imbalance makes Vzz more positive, but uneven p orbitals, which aren't counted, often outweigh it.", "At Cr and Ni, a coarser mesh of k-points may change the gradient by up to a quarter, or by 0.04 × 10²¹ V/m² where it is small."]}, "run_times": {"this_property": ["Our DFT code, r²SCAN single point with electric field gradients, 2 runs (12 atoms, spin-polarised): 52 s (576 k-points) and 91 s (1,210 k-points) on 16 vCPUs (AMD EPYC).", "Our DFT code, r²SCAN single point (12 atoms, 576 k-points, spin-polarised): 52 s on 16 vCPUs (AMD EPYC).", "Together these used 52 vCPU-minutes."]}}